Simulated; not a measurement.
{"formula": "In2TiO5", "space_group": "Cmcm", "property": "band gap under pressure", "method": {"name": "r²SCAN, from cells of slightly less and more volume with the shape and atoms relaxed, at 0 K", "program": "dft", "known_error": "In our tests of r²SCAN on nine mostly stiff crystals without moments, the gap's dE/d ln V was on average 1.0 eV from the measured one and its dE/dP 7 meV per GPa, though a soft crystal's error per GPa can be many times that."}, "notes": ["The remaining notes are on the crystal's structure and ground state.", "In a wide-gap oxide of Ti, V, Nb, Ta, Mo or W, the gap in r²SCAN is typically 0 to 15% below the measured edge of absorption, by our tests."], "caution": "Some of these results are doubtful; see the notes after them.", "structure": {"cell": {"a": 3.903, "b": 10.607, "c": 10.314}, "sites": [["In", "8f", 0, 0.1411, 0.0684], ["Ti", "4c", 0, 0.829, 0.25], ["O", "4c", 0, 0.2719, 0.25], ["O", "8f", 0, 0.05, 0.6221], ["O", "8f", 0, 0.2974, 0.5892]], "relaxed_in": "r²SCAN", "starting_structure": "a calculated one from the Open Quantum Materials Database"}, "values": {"gap_slope_with_pressure_meV_per_GPa": null, "gap_slope_with_log_volume_eV": null, "least_direct_gap_slope_with_log_volume_eV": null, "hydrostatic_bulk_modulus_GPa": 169}, "ground_state": {"method": "r²SCAN", "program": "dft", "energy_above_hull_meV_per_atom": 66, "band_gap_eV": 3.18, "magnetic_order": "none"}, "notes_on_the_results": {"notes": ["With 2% less and more volume (steps of 0.02 in ln V), and the shape and atoms relaxed, the pressure changes by +3.55 and −3.23 GPa, which is a bulk modulus of 169 GPa. Each 1% of volume changes a by 0.27%, b by 0.31% and c by 0.42%.", "The r²SCAN gap changes by +74 meV when squeezed and by −106 meV when stretched. Those make no single slope. The squeezed side alone gives a dE/d ln V of −3.68 eV and the stretched side −5.29, and neither counts as a result.", "The least direct gap changes by +68 meV when squeezed and by −103 meV when stretched. Those make no single slope. The squeezed side alone gives a dE/d ln V of −3.39 eV and the stretched side −5.16, and neither counts as a result.", "The remaining notes are on the crystal's structure and ground state.", "Another structure of this formula, one from the Materials Project in space group Pnma, lies 65 meV per atom below the crystal."]}, "run_times": {"this_property": ["r²SCAN relaxation in a fixed cell, 6 runs (16 atoms, 180 k-points): from 10 s (2 steps) to 22 s (6 steps) on 16 vCPUs (AMD EPYC), summing to 88 s.", "r²SCAN single point with band energies, 3 runs (16 atoms, 48 k-points, bands at 34 k-points): 14 s each on 4 vCPUs (AMD EPYC), summing to 42 s.", "Together these used 26 vCPU-minutes."]}}